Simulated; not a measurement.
{"formula": "C16H20Cu2MgN2O22", "space_group": "P-1", "property": "Bader charges", "method": {"name": "r²SCAN+rVV10, with Bader's analysis of the density", "program": "our DFT code", "known_error": "In our tests on over 100 crystals, our DFT code's and VASP's mean charges of an element differed by 0.01 e in the median, and by about 0.3 e at most, in perchlorates, where our DFT code's match a calculation with all the electrons."}, "notes": ["Sites are numbered by element in the order of the structure's list, and are given only where an element's atoms differ by 0.05 e or more.", "A Bader charge is not an oxidation state: in a salt it's usually smaller, and in an alloy it also counts how the atoms share the space.", "Our own script averages the atoms' charges, and gives any maximum of the density on a bond between two like atoms of a non-metal or metalloid to those atoms.", "The remaining notes are on the crystal's structure and ground state.", "r²SCAN binds monovalent Cu in oxides too weakly against divalent Cu and the metal, by about 0.1 eV for each Cu atom in our test against measurement. So it makes Cu₂O unstable against CuO and Cu, though the real one is stable.", "Without a U, the gap in r²SCAN+rVV10 of a compound with moments on an open d shell can be several times too narrow.", "r²SCAN+rVV10 can choose the wrong magnetic order, or give one to a crystal that really has none."], "structure": {"cell": {"a": 4.988, "b": 9.679, "c": 12.526, "alpha": 75.08, "beta": 76.29, "gamma": 82.07}, "sites": [["N", "2i", 0.2947, 0.5621, 0.3037], ["H", "2i", 0.0021, 0.4719, 0.1902], ["H", "2i", 0.0736, 0.3575, 0.0241], ["H", "2i", 0.1605, 0.0182, 0.1892], ["H", "2i", 0.2252, 0.2347, 0.8815], ["H", "2i", 0.2223, 0.1495, 0.7904], ["H", "2i", 0.2641, 0.3737, 0.5046], ["H", "2i", 0.2536, 0.4683, 0.9296], ["H", "2i", 0.3248, 0.7644, 0.9532], ["H", "2i", 0.3686, 0.7869, 0.0665], ["H", "2i", 0.3513, 0.0992, 0.0803], ["Cu", "2i", 0.454, 0.0124, 0.3844], ["Mg", "1a", 0, 0, 0], ["C", "2i", -0.0065, 0.4039, 0.274], ["C", "2i", 0.0038, 0.8524, 0.3908], ["C", "2i", 0.0184, 0.7661, 0.5076], ["C", "2i", 0.1415, 0.3504, 0.4516], ["C", "2i", 0.14, 0.436, 0.3444], ["C", "2i", 0.1621, 0.7137, 0.6898], ["C", "2i", 0.1781, 0.7982, 0.5773], ["C", "2i", 0.3034, 0.7431, 0.7736], ["O", "2i", 0.1622, 0.0695, 0.1109], ["O", "2i", 0.1842, 0.9405, 0.3337], ["O", "2i", 0.1948, 0.1636, 0.6486], ["O", "2i", 0.2373, 0.1381, 0.8687], ["O", "2i", 0.2178, 0.3676, 0.9559], ["O", "2i", 0.2749, 0.6591, 0.87], ["O", "2i", 0.2618, 0.6434, 0.2135], ["O", "2i", 0.3248, 0.8386, 0.9947], ["O", "2i", 0.3329, 0.9067, 0.5387], ["O", "2i", 0.4472, 0.8497, 0.7512], ["O", "2i", 0.4478, 0.5827, 0.3608]], "relaxed_in": "r²SCAN+rVV10", "starting_structure": "a measured one from the Crystallography Open Database"}, "values": {"mean_charges_e": {"N": 0.34, "H": 0.54, "Cu": 1.27, "Mg": 1.78, "C": 0.55, "O": -1.12}, "charges_of_unlike_sites_e": {"H1": 0.15, "H2": 0.61, "H3": 0.64, "H4": 0.64, "H5": 0.64, "H6": 0.16, "H7": 0.63, "H8": 0.64, "H9": 0.63, "H10": 0.64, "C1": 0.03, "C2": 1.71, "C3": -0.01, "C4": 0.01, "C5": 0.26, "C6": 0.01, "C7": 0.69, "C8": 1.71, "O1": -1.31, "O2": -1.22, "O3": -1.26, "O4": -1.31, "O5": -1.24, "O6": -1.27, "O7": -0.51, "O8": -1.28, "O9": -1.2, "O10": -1.21, "O11": -0.49}, "mean_basin_volumes_Å3": {"N": 7.2, "H": 2.4, "Cu": 9.9, "Mg": 4.6, "C": 8.2, "O": 15.6}}, "ground_state": {"method": "r²SCAN+rVV10", "program": "our DFT code", "energy_above_hull_meV_per_atom": 209, "magnetic_order": "antiferromagnetic"}, "notes_on_the_results": {"notes": ["The remaining notes are on the crystal's structure and ground state.", "Its volume ends 6% smaller than in the measured structure from which it began. The calculation leaves out thermal and zero-point expansion."]}, "run_times": {"this_property": ["Our DFT code, r²SCAN+rVV10 single point with Bader charges (63 atoms, 84 k-points, spin-polarised): 3.9 min on 16 vCPUs (AMD EPYC)."]}}